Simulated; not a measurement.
{"formula": "Ru2B3", "space_group": "P6_3/mmc", "property": "phonon spectrum", "method": {"name": "harmonic phonons by finite displacements in r²SCAN", "program": "The DFT code for the forces and phonopy 4.13 for the interpolation, with our own scripts for the force constants and sums", "known_error": "In our tests on crystals that r²SCAN makes metals without moments, the entropy at 298 K was typically 2% from the measured one and at worst 13% too low (13 crystals), the highest optical frequency at Γ, without any longitudinal shift, typically 4% and at worst 14% (14), and the zone's boundary wasn't tested."}, "notes": ["The force constants are from frozen waves at 8 distinct wavevectors, on a superlattice that is at least 11 Å across.", "The electrons are smeared by 0.15 eV, which weakens any anomaly that comes from the Fermi surface.", "The sums over the modes are given whether or not the crystal survives to each temperature, and leave out anharmonicity, thermal expansion and the electrons' part.", "The k-points can move a metal's low modes far: in our tests a denser mesh raised one by half in one metal, and made a large imaginary one real in another.", "An instability that the Fermi surface causes between the calculated wavevectors could be missed, as could a weak one to a uniform strain.", "The Debye temperature is that of a Debye spectrum with the same mean frequency, and can lie far from the usual one, which rests on the sound waves.", "The dispersion's lines are in the reciprocal axes of the conventional cell, and run from Γ up to the wave that doubles the primitive cell. A point with * is interpolated, which is least sure for the lowest branches, and can make a real mode imaginary."], "structure": {"cell": {"a": 2.907, "c": 12.769}, "sites": [["Ru", "4f", "1/3", "2/3", 0.64], ["B", "2c", "1/3", "2/3", 0.25], ["B", "4f", "1/3", "2/3", 0.0307]], "relaxed_in": "r²SCAN", "starting_structure": "a measured one from the Crystallography Open Database"}, "values": {"has_imaginary_modes": false, "highest_frequency_cm-1": 758, "optical_frequencies_at_gamma_cm-1": [123, 123, 124, 124, 190, 190, 227, 230, 314, 430, 430, 461, 461, 522, 522, 547, 547, 568, 584, 683, 683, 687, 687, 691, 695, 714, 723], "frequencies_at_zone_boundary_cm-1": {"A": [64, 64, 64, 64, 125, 125, 170, 170, 170, 170, 292, 292, 445, 445, 445, 445, 536, 536, 536, 536, 562, 562, 682, 682, 685, 685, 685, 685, 721, 721], "M": [161, 191, 203, 219, 228, 248, 269, 281, 288, 301, 314, 316, 495, 496, 519, 529, 530, 534, 544, 571, 599, 609, 612, 632, 693, 698, 713, 714, 741, 758], "L": [171, 171, 220, 220, 231, 231, 273, 273, 304, 304, 309, 309, 495, 495, 524, 524, 531, 531, 557, 557, 610, 610, 618, 618, 696, 696, 714, 714, 750, 750]}, "dispersion_cm-1": {"(ζ, 0, 0)": {"ζ = 0": [0, 0, 0, 123, 123, 124, 124, 190, 190, 227, 230, 314, 430, 430, 461, 461, 522, 522, 547, 547, 568, 584, 683, 683, 687, 687, 691, 695, 714, 723], "ζ = 1/4": [114, 150, 162, 170, 189, 201, 213, 216, 230, 258, 276, 302, 466, 477, 499, 513, 523, 533, 545, 551, 574, 605, 637, 640, 691, 692, 704, 705, 728, 742], "ζ = 1/2": [161, 191, 203, 219, 228, 248, 269, 281, 288, 301, 314, 316, 495, 496, 519, 529, 530, 534, 544, 571, 599, 609, 612, 632, 693, 698, 713, 714, 741, 758]}, "(ζ, ζ, 0)": {"ζ = 0": [0, 0, 0, 123, 123, 124, 124, 190, 190, 227, 230, 314, 430, 430, 461, 461, 522, 522, 547, 547, 568, 584, 683, 683, 687, 687, 691, 695, 714, 723], "ζ = 1/3*": [223, 223, 244, 244, 254, 254, 279, 279, 290, 291, 306, 306, 515, 525, 529, 530, 530, 542, 565, 565, 589, 589, 604, 604, 713, 713, 718, 718, 718, 728], "ζ = 1/2": [161, 191, 203, 219, 228, 248, 269, 281, 288, 301, 314, 316, 495, 496, 519, 529, 530, 534, 544, 571, 599, 609, 612, 632, 693, 698, 713, 714, 741, 758]}, "(0, 0, ζ)": {"ζ = 0": [0, 0, 0, 123, 123, 124, 124, 190, 190, 227, 230, 314, 430, 430, 461, 461, 522, 522, 547, 547, 568, 584, 683, 683, 687, 687, 691, 695, 714, 723], "ζ = 1/4*": [32, 32, 63, 94, 94, 149, 149, 181, 185, 185, 265, 308, 434, 434, 456, 456, 527, 527, 544, 544, 564, 575, 684, 684, 686, 686, 687, 687, 718, 723], "ζ = 1/2": [64, 64, 64, 64, 125, 125, 170, 170, 170, 170, 292, 292, 445, 445, 445, 445, 536, 536, 536, 536, 562, 562, 682, 682, 685, 685, 685, 685, 721, 721]}}, "density_of_states": {"bin_width_cm-1": 40, "percent_of_modes": [0, 0, 1, 3, 7, 12, 8, 10, 0, 0, 0, 3, 6, 16, 6, 8, 1, 14, 6]}, "mean_frequency_cm-1": 455, "mean_frequency_by_element_cm-1": {"Ru": 249, "B": 593}, "debye_temperature_of_the_mean_frequency_K": 873, "widest_gap_cm-1": 114, "branch_groups": [{"branches": 12, "range_cm-1": [0, 316], "kinetic_energy_percent": {"Ru": 95}}, {"branches": 18, "range_cm-1": [430, 758], "kinetic_energy_percent": {"B": 97}}], "zero_point_energy_meV_per_atom": 84.6, "vibrational_free_energy_meV_per_atom": {"50 K": 85, "100 K": 84, "200 K": 79, "298 K": 68, "600 K": 3, "1000 K": -136}, "vibrational_entropy_J_per_K_mol_atoms": {"50 K": 0.3, "100 K": 2.1, "200 K": 7.6, "298 K": 13.4, "600 K": 27.3, "1000 K": 39.1}, "isochoric_heat_capacity_J_per_K_mol_atoms": {"50 K": 1.0, "100 K": 4.7, "200 K": 11.9, "298 K": 16.7, "600 K": 22.3, "1000 K": 23.9}, "isochoric_specific_heat_at_298_K_J_per_g_K": 0.356, "mean_on_site_force_constant_N_per_m": {"Ru": 421, "B": 232}, "rms_displacement_along_one_axis_at_298_K_Å": {"Ru": 0.044, "B": 0.062}, "rms_displacement_along_one_axis_at_0_K_Å": {"Ru": 0.028, "B": 0.053}, "rms_displacement_by_axis_at_298_K_Å": {"Ru": {"c": 0.039, "perpendicular to c": 0.046}, "B": {"c": 0.06, "perpendicular to c": 0.063}}}, "ground_state": {"method": "r²SCAN", "program": "dft", "energy_above_hull_meV_per_atom": 0, "magnetic_order": "none"}, "notes_on_the_results": {"notes": ["The zone's boundary is listed only where a wave doubles the cell. The softest mode there has 87% of its kinetic energy on Ru and 13% on B, and moves the atoms mostly perpendicular to c."]}, "run_times": {"this_property": ["r²SCAN single point (10 atoms, 1,024 k-points): 15 s on 4 vCPUs (AMD EPYC).", "r²SCAN single point, 38 runs: from 12 s (10 atoms, 1,024 k-points) to 3.4 min (40 atoms, 256 k-points) on 16 vCPUs, summing to 49 min.", "phonopy, phonon spectrum and thermal properties from given force constants (10 atoms): 2 s on 4 vCPUs (AMD EPYC).", "phonopy, phonon density of states from given force constants (10 atoms): 2 s on 4 vCPUs (AMD EPYC).", "phonopy, phonon dispersion from given force constants (10 atoms): 2 s on 4 vCPUs (AMD EPYC).", "Together these used 13 vCPU-hours."]}}